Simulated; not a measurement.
{"reaction": "TaCl3 → TaCl2 + Cl", "what": "Loss of Cl from tantalum trichloride as a radical, in the gas", "about": "Each species is calculated as one uncharged molecule in vacuum, in its lowest form found, whatever its form in a real solid, liquid or vapour. Molecules are chosen to fill series, and some have never been made.", "series": ["Loss of Cl from MCl3 as a radical, in the gas", "Loss of X from TaX3 as a radical, in the gas", "Loss of Cl from TaClₙ as a radical, in the gas"], "method": {"program": "The DFT code, in Gaussian basis sets, with all electrons and scalar relativity (X2C).", "structures": "Shapes, conformers and spins were searched with the learned potential OrbMol-v2. The lowest few of each spin were then relaxed in PBE0-D3(BJ), which also gave the harmonic vibrations. That used x2c-TZVPPall on C and H, and the energies' basis on other atoms.", "energies": "Single points on those structures, each with a search for lower electronic states, in x2c-TZVPPall (quadruple zeta from K on) with added diffuse functions, and with no counterpoise correction. Open shells are unrestricted, and so is a singlet where that lowers it. Each species has the spin that is lowest in ωB97M-V, which is the main method. ωB97M(2) is a double hybrid. Its second-order term can fail badly for a partly filled d shell, above all in the first row.", "CCSD(T)": "On restricted Hartree–Fock orbitals, in x2c-TZVPPall, plus MP2's change on going to x2c-QZVPPall with added diffuse functions. Hf to Hg instead have cc-pwCVTZ-PP and cc-pwCVQZ-PP, with core potentials. The valence is correlated, with any shells just under it, and the rest is frozen. It isn't extrapolated to a complete basis.", "thermal_terms": "An ideal gas at 1 bar, of rigid rotors with PBE0-D3(BJ)'s unscaled harmonic vibrations. The entropy of modes under about 100 cm⁻¹ is damped by Grimme's formula. Only one conformer counts, so entropies and free energies of floppy molecules are rough. All the methods share these terms, and the spin–orbit shift.", "charges_and_bond_orders": "Intrinsic charges and spin populations come from the DFT code's own form of intrinsic atomic orbitals, and bond orders are Wiberg–Mayer indices in similar orbitals.", "spin_orbit_coupling": "Its shift is that of self-consistent two-component PBE0, in a triple-zeta basis with spin–orbit core potentials on heavy atoms. A light degenerate radical has its first-order lowering instead, and a free F, Cl or Br atom has its hydride's shift plus that lowering (an atom's from the DFT code's built-in PBE atom)."}, "check_against_measurements": "On 30 measured transition metals' bond enthalpies (nearly all to F, Cl or methyl, and none of them to Zr or Hf), ωB97M-V is off by a mean of 18 kJ/mol (4.8%), and passes the marks that were set beforehand. Its changes between like molecules are 23% off, and 47 of the 49 clear ones have the right sign. The other methods' mean errors are PBE0-D3(BJ) 3.7%, r²SCAN-D4 6.2%, ωB97M(2) 5.3%, CCSD(T) 3.8% on 25. CCSD(T)'s leaves out 1 case with a free Cu atom or opposed spins, withheld by a rule made after this check showed that such values can be far off.", "check_of_the_search": "Of 139 random reactions that were searched again, with 2.5 times the effort and other random starts, 0 of 263 species and 2 of 32 saddles came out over 4 kJ/mol lower. The largest fall in a barrier was 41 kJ/mol (13%). The reaction enthalpies moved by a mean of 0.1 kJ/mol (0.04%). That leaves out 1 whose repeat hadn't ended.", "doubts": ["Some of these results are doubtful; see the notes after them."], "products_less_reactants": {"enthalpy_at_298_K_kJ_per_mol": {"ωB97M-V": 473.0, "PBE0-D3(BJ)": 454.4, "r²SCAN-D4": 469.9, "ωB97M(2)": 462.6, "CCSD(T)": 462.2}, "agreement": "The 5 values agree on its sign. They span 19 kJ/mol, or 4% of ωB97M-V's.", "its_parts_kJ_per_mol": {"ωB97M-V electronic energy": 467.3, "spin–orbit shift": 6.5, "PBE0-D3(BJ) zero-point energy": -3.4, "heating to 298 K": 2.6}, "PBE0-D3(BJ)_entropy_at_298_K_J_per_mol_K": 128, "ωB97M-V_Gibbs_energy_at_1_bar_kJ_per_mol": {"298 K": 435, "500 K": 408, "700 K": 382}, "D3(BJ)_dispersion's_part_of_PBE0's_value_kJ_per_mol": 5.3}, "the_broken_bond_in_PBE0-D3(BJ)": {"ligand": "Cl", "distances_Å": {"Ta–Cl": 2.247}, "bond_order": 1.11, "relaxed_force_constant_N_per_m": 217, "ligand's_intrinsic_charge_e": -0.28, "ligand's_Bader_charge_e": -0.58, "electronic_energy_to_part_the_unrelaxed_fragments_kJ_per_mol": 479, "their_relaxation_afterwards_kJ_per_mol": {"the rest": -31, "the ligand": 0}}, "ceilings_on_the_rate": {"method": "A rough ceiling, as no path was searched: the equilibrium constant, times the rate at which the two products would rejoin if every collision of hard spheres 5 Å across did so, and at most kT/h. A barrier to rejoining, a change of spin or the need to line up makes the real rate lower, perhaps by powers of ten. It's the forward rate alone, in the high-pressure limit, so a small molecule at a reactor's pressure can be far slower, and a surface far faster. The rates aren't checked against measurements, and an error of 10 kJ/mol changes one 8-fold at 300 °C. The methods share their entropies, whose error can be tenfold too, and isn't in the spread.", "200 °C": {"log10_of_the_rate_per_s": {"ωB97M-V": -35.6, "PBE0-D3(BJ)": -33.6, "r²SCAN-D4": -35.3, "ωB97M(2)": -34.5, "CCSD(T)": -34.4}, "spread_across_methods_in_powers_of_ten": 2.1, "in_ωB97M-V": {"set_by": "the products' parting", "ΔH_kJ_per_mol": 474, "log10_of_the_prefactor_of_exp(−ΔH/RT)_per_s": 16.6}}, "300 °C": {"log10_of_the_rate_per_s": {"ωB97M-V": -26.5, "PBE0-D3(BJ)": -24.8, "r²SCAN-D4": -26.3, "ωB97M(2)": -25.6, "CCSD(T)": -25.6}, "spread_across_methods_in_powers_of_ten": 1.7, "in_ωB97M-V": {"set_by": "the products' parting", "ΔH_kJ_per_mol": 474, "log10_of_the_prefactor_of_exp(−ΔH/RT)_per_s": 16.6}}, "400 °C": {"log10_of_the_rate_per_s": {"ωB97M-V": -20.2, "PBE0-D3(BJ)": -18.7, "r²SCAN-D4": -19.9, "ωB97M(2)": -19.3, "CCSD(T)": -19.3}, "spread_across_methods_in_powers_of_ten": 1.4, "in_ωB97M-V": {"set_by": "the products' parting", "ΔH_kJ_per_mol": 474, "log10_of_the_prefactor_of_exp(−ΔH/RT)_per_s": 16.6}}}, "species": [{"species": "TaCl3", "name": "tantalum trichloride", "formula": "Cl3Ta", "spin": "singlet", "⟨S²⟩_in_ωB97M-V": 0.44, "spins_tried": ["singlet", "triplet"], "electronic_energies_of_other_low_spins_over_this_one_kJ_per_mol": {"triplet": {"ωB97M-V": 8.2, "PBE0-D3(BJ)": -4.2, "r²SCAN-D4": 2.1, "ωB97M(2)": 6.4}}, "starts_relaxed": {"by the learned potential": 34, "by DFT, until clearly higher": 10}, "in_PBE0-D3(BJ)": {"bonds_to_the_centre": [{"ligand": "Cl", "count": 3, "distances_Å": {"Ta–Cl": 2.247}, "bond_order": 1.11, "relaxed_force_constant_N_per_m": 217, "ligand's_intrinsic_charge_e": -0.28}], "angles_degrees": {"Cl–Ta–Cl": [115, 122, 123]}, "centre's_charge_e": {"intrinsic": 0.83, "Bader": 1.73}, "centre's_intrinsic_spin_population": 0.0, "dipole_moment_D": 0.36, "highest_filled_level_eV": -5.91, "orbital_gap_eV": 3.3, "zero_point_energy_kJ_per_mol": 8.3, "entropy_at_298_K_J_per_mol_K": 343, "strongest_harmonic_infrared_bands_[cm⁻¹,km/mol]": [[380, 133], [422, 80]], "atoms_Å": "Ta 0.000 0.000 0.000; Cl 1.040 -1.397 -1.421; Cl 0.036 2.222 -0.263; Cl -1.074 -1.008 1.697"}}, {"species": "TaCl2", "name": "tantalum dichloride", "formula": "Cl2Ta", "spin": "quartet", "⟨S²⟩_in_ωB97M-V": 3.757, "spins_tried": ["doublet", "quartet"], "electronic_energies_of_other_low_spins_over_this_one_kJ_per_mol": {"broken-symmetry doublet (a mixture of spins, with ⟨S²⟩ = 1.12 in ωB97M-V)": {"ωB97M-V": 0.9, "PBE0-D3(BJ)": 25.8, "r²SCAN-D4": 16.4, "ωB97M(2)": 19.0}}, "starts_relaxed": {"by the learned potential": 18, "by DFT, until clearly higher": 6}, "in_PBE0-D3(BJ)": {"bonds_to_the_centre": [{"ligand": "Cl", "count": 2, "distances_Å": {"Ta–Cl": 2.28}, "bond_order": 1.0, "relaxed_force_constant_N_per_m": 260, "ligand's_intrinsic_charge_e": -0.35}], "angles_degrees": {"Cl–Ta–Cl": [180]}, "centre's_charge_e": {"intrinsic": 0.71, "Bader": 1.27}, "centre's_intrinsic_spin_population": 3.11, "dipole_moment_D": 0.0, "highest_filled_level_eV": -6.08, "orbital_gap_eV": 3.35, "zero_point_energy_kJ_per_mol": 4.9, "entropy_at_298_K_J_per_mol_K": 306, "strongest_harmonic_infrared_bands_[cm⁻¹,km/mol]": [[392, 138]], "atoms_Å": "Ta 0.000 0.000 0.000; Cl 2.159 -0.133 0.720; Cl -2.159 0.133 -0.720"}}, {"species": "Cl", "name": "chlorine atom", "formula": "Cl", "smiles": "[Cl]", "spin": "doublet", "⟨S²⟩_in_ωB97M-V": 0.752}], "notes_on_the_results": {"doubts": ["In ωB97M-V, TaCl3 is a mixture of spins (⟨S²⟩ is 0.44, against 0.00 for a pure singlet), and its energy isn't corrected for that.", "The methods disagree on the spin of TaCl3: the triplet is lower in PBE0-D3(BJ). Every value is for the singlet.", "In ωB97M-V the broken-symmetry doublet (a mixture of spins, with ⟨S²⟩ = 1.12 in ωB97M-V) of TaCl2 is only 1 kJ/mol higher, which is too little to be sure of its spin."]}, "run_times": ["search over shapes, conformers and spins, with the learned potential OrbMol-v2, 2 runs (3 to 4 atoms): 14 to 24 s each on 4 vCPUs (AMD EPYC).", "PBE0-D3(BJ) relaxations and vibrations, in the DFT code, 3 runs (1 to 4 atoms): 5 to 2,291 s each on 4 vCPUs (AMD EPYC, Intel Xeon).", "single points in four functionals, with PBE0's charges and bond orders, in the DFT code, 5 runs (1 to 4 atoms): 7 to 270 s each on 4 vCPUs (AMD EPYC, Intel Xeon).", "PBE0 single points without and with spin–orbit coupling, in the DFT code, 3 runs (2 to 4 atoms): 3 to 69 s each on 4 vCPUs (AMD EPYC).", "CCSD(T) in a triple-zeta basis, and MP2 in a quadruple-zeta one, in the DFT code, 2 runs (3 to 4 atoms): 31 to 53 s each on 8 vCPUs (AMD EPYC).", "CCSD(T) in a triple-zeta basis, and MP2 in a quadruple-zeta one, in the DFT code (1 atoms): 4 s on 4 vCPUs (AMD EPYC).", "PBE0-D3(BJ) single points of the two unrelaxed fragments, in the DFT code (3 atoms): 16 s on 4 vCPUs (AMD EPYC)."]}